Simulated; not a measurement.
{"formula": "AgTiF6", "space_group": "P-1", "property": "electric field gradients and quadrupole couplings", "method": {"name": "r²SCAN", "program": "dft", "known_error": "In our tests on 74 crystals, none a known magnet or with a U, 83 quadrupole couplings lay typically 10% from the measured ones, but small ones can be far off, and in four salts with nearly degenerate d orbitals Fe's Mössbauer splittings were mostly 1.6 to 3 times too large."}, "notes": ["The gradients are for atoms at rest. Vzz is the tensor's principal value of largest size. A coupling is the size of eQVzz/h, for the isotope's tabulated quadrupole moment Q (Stone, IAEA, INDC(NDS)-0833, 2021). A site's number counts its element's sites in the structure's order.", "The gradients are those of the magnetic state, whose order, uneven filling of the orbitals or slight distortion can give a site a gradient or an asymmetry that the structure's symmetry forbids. Where it makes a site's atoms differ, the largest is given. An NQR line leaves out the hyperfine field of that order, which would split it.", "The remaining notes are on the crystal's structure and ground state.", "r²SCAN can choose the wrong magnetic order, or give one to a crystal that really has none."], "caution": "The crystal's structure or ground state is in some doubt; see the notes after the results.", "values": {"sites": {"Ag": {"Vzz_1e21_V_per_m2": -24.1, "asymmetry": 0.03}, "Ti": {"Vzz_1e21_V_per_m2": -5.93, "asymmetry": 0.07, "Vzz_axis": "towards a neighbouring F", "isotope": "49Ti", "quadrupole_coupling_size_MHz": 35.4, "highest_NQR_line_MHz": 7.58}, "F1": {"Vzz_1e21_V_per_m2": 11.5, "asymmetry": 0.32}, "F2": {"Vzz_1e21_V_per_m2": 4.75, "asymmetry": 0.23}, "F3": {"Vzz_1e21_V_per_m2": 10.9, "asymmetry": 0.25}}}, "structure": {"cell": {"a": 5.07, "b": 5.2, "c": 5.787, "alpha": 93.57, "beta": 116.88, "gamma": 119.11}, "sites": [["Ag", "1a", 0, 0, 0], ["Ti", "1g", 0, 0.5, 0.5], ["F", "2i", 0.1262, 0.3985, 0.2629], ["F", "2i", 0.1511, 0.2945, 0.7119], ["F", "2i", 0.4734, 0.8809, 0.7289]], "relaxed_in": "r²SCAN", "starting_structure": "a measured one from the Crystallography Open Database"}, "ground_state": {"method": "r²SCAN", "program": "dft", "energy_above_hull_meV_per_atom": 0, "magnetic_order": "antiferromagnetic"}, "notes_on_the_results": {"notes": ["The remaining notes are on the crystal's structure and ground state.", "Without a U, the gap in r²SCAN of a compound with moments on an open d shell can be several times too narrow."]}, "run_times": {"this_property": ["r²SCAN single point with electric field gradients (16 atoms, 196 k-points, spin-polarised): 24 s on 16 vCPUs (Intel Xeon)."]}}